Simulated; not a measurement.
{"formula": "C15H12N4O", "space_group": "P-1", "property": "Bader charges", "method": {"name": "r²SCAN+rVV10, with Bader's analysis of the density", "program": "our DFT code", "known_error": "In our tests on over 100 crystals, our DFT code's and VASP's mean charges of an element differed by 0.01 e in the median, and by about 0.3 e at most, in perchlorates, where our DFT code's match a calculation with all the electrons."}, "notes": ["Sites are numbered by element in the order of the structure's list, and are given only where an element's atoms differ by 0.05 e or more.", "A Bader charge is not an oxidation state: in a salt it's usually smaller, and in an alloy it also counts how the atoms share the space.", "Our own script averages the atoms' charges, and gives any maximum of the density on a bond between two like atoms of a non-metal or metalloid to those atoms.", "The remaining notes are on the crystal's structure and ground state.", "In a crystal of molecules, the gap in r²SCAN+rVV10 was typically 35 to 45% narrower than by G₀W₀ in our tests."], "values": {"mean_charges_e": {"C": 0.28, "H": 0.07, "O": -1.17, "N": -0.99}, "charges_of_unlike_sites_e": {"C1": -0.01, "C2": -0.05, "C3": 0.56, "C4": -0.02, "C5": -0.04, "C6": -0.04, "C7": -0.04, "C8": -0.04, "C9": 1.2, "C10": 0.01, "C11": 0.58, "C12": 0.4, "C13": 1.15, "C14": 0.57, "C15": -0.01, "H1": 0.05, "H2": 0.07, "H3": 0.09, "H4": 0.11, "H5": 0.1, "H6": 0.06, "H7": 0.04, "H8": 0.11, "H9": 0.08, "H10": 0.05, "H11": 0.04, "H12": 0.08, "N1": -0.66, "N2": -0.7, "N3": -1.3, "N4": -1.28}, "mean_basin_volumes_Å3": {"C": 9.5, "H": 5.9, "O": 13.5, "N": 15.2}}, "structure": {"cell": {"a": 3.764, "b": 10.496, "c": 15.216, "alpha": 76.17, "beta": 84.34, "gamma": 81.23}, "sites": [["C", "2i", 0.0435, 0.31, 0.2064], ["C", "2i", 0.092, 0.3398, 0.2889], ["C", "2i", 0.0743, 0.8163, 0.7971], ["C", "2i", 0.1128, 0.4025, 0.1258], ["C", "2i", 0.1988, 0.46, 0.2908], ["C", "2i", 0.1947, 0.906, 0.7196], ["C", "2i", 0.2225, 0.5218, 0.1279], ["C", "2i", 0.2634, 0.5517, 0.2104], ["C", "2i", 0.2627, 0.0428, 0.8178], ["C", "2i", 0.2872, 0.0246, 0.728], ["C", "2i", 0.3181, 0.2605, 0.6434], ["C", "2i", 0.3242, 0.1686, 0.9241], ["C", "2i", 0.3863, 0.6944, 0.4953], ["C", "2i", 0.3993, 0.9107, 0.426], ["C", "2i", 0.4033, 0.1243, 0.6494], ["H", "2i", 0.048, 0.2688, 0.3523], ["H", "2i", 0.0791, 0.379, 0.0619], ["H", "2i", 0.0577, 0.1524, 0.955], ["H", "2i", 0.1596, 0.2976, 0.6976], ["H", "2i", 0.2113, 0.8834, 0.6532], ["H", "2i", 0.2337, 0.4825, 0.3551], ["H", "2i", 0.2755, 0.5919, 0.0645], ["H", "2i", 0.2977, 0.6201, 0.5526], ["H", "2i", 0.3194, 0.0142, 0.4277], ["H", "2i", 0.3507, 0.6448, 0.2121], ["H", "2i", 0.3695, 0.2698, 0.9192], ["H", "2i", 0.4751, 0.9013, 0.036], ["O", "2i", 0.3581, 0.1536, 0.8315], ["N", "2i", 0.0563, 0.8428, 0.879], ["N", "2i", 0.1541, 0.9543, 0.889], ["N", "2i", 0.2941, 0.8215, 0.4983], ["N", "2i", 0.4222, 0.3509, 0.5719]], "relaxed_in": "r²SCAN+rVV10", "starting_structure": "a measured one from the Crystallography Open Database"}, "ground_state": {"method": "r²SCAN+rVV10", "program": "our DFT code", "energy_above_hull_meV_per_atom": 270, "magnetic_order": "none"}, "run_times": {"this_property": ["Our DFT code, r²SCAN+rVV10 single point with Bader charges (64 atoms, 80 k-points): 35 s on 16 vCPUs (AMD EPYC)."]}}